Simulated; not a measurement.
{"formula": "Ba3(BO3)2", "space_group": "R-3c", "property": "Seebeck coefficient against doping and temperature", "of": {"carriers": "electrons"}, "method": {"name": "Boltzmann equation at a constant relaxation time, on HSE06's bands with spin–orbit coupling, as our own script fitted them to its levels and r²SCAN's", "program": "The DFT code and BoltzTraP2 26.3.1", "known_error": "In our only tests with gaps over 1 eV in r²SCAN, on three oxides and TiCoSb, whose gaps reach 2.2 eV, it fell short of all 14 measured coefficients, typically by a third."}, "notes": ["BoltzTraP2 interpolated the bands from 122 k-points that symmetry leaves distinct, and misses further points near the edges by about 3 meV.", "Each mass is that of one parabolic band with as many electrons and the same conductivity or Seebeck coefficient.", "The values without an axis are for grains of all orientations side by side.", "While one sign of carrier conducts, the coefficient depends on how the relaxation time changes with energy, and not on its length. The second set of values has scattering in proportion to the density of states, which in doped crystals missed measurements by more, nearly always falling short, and sometimes had the wrong sign.", "Doping only moves the Fermi level in the static crystal's bands, which is crude at 10²¹ per cm³. Phonon drag and polarons are left out, and whether the crystal can be so doped or so heated isn't calculated.", "The remaining notes are on the crystal's structure and ground state.", "The gap in r²SCAN is typically 20 to 30% too narrow, by our tests."], "caution": "The crystal's structure or ground state is in some doubt; see the notes after the results.", "structure": {"cell": {"a": 9.518, "c": 13.515}, "sites": [["Ba", "18e", 0.3487, 0, 0.25], ["B", "12c", 0, 0, 0.114], ["O", "36f", 0.0059, 0.1491, 0.3864]], "relaxed_in": "r²SCAN", "starting_structure": "a calculated one from the Materials Project"}, "values": {"net_doping_per_cm3": [1e+18, 1e+19, 1e+20, 1e+21], "seebeck_coefficient_microvolt_per_K": {"300 K": [-398, -208, -78, -77], "600 K": [-528, -336, -187, -119], "900 K": [-649, -453, -276, -148]}, "seebeck_coefficient_with_scattering_by_density_of_states_microvolt_per_K": {"300 K": [-347, -163, -33, 74], "600 K": [-443, -249, -79, 50], "900 K": [-524, -327, -141, 8]}, "seebeck_coefficient_by_axis_microvolt_per_K": {"a": {"300 K": [-396, -206, -73, -53], "600 K": [-514, -321, -166, -94], "900 K": [-624, -428, -250, -128]}, "c": {"300 K": [-400, -209, -84, -94], "600 K": [-543, -352, -208, -136], "900 K": [-672, -476, -299, -160]}}, "conductivity_over_relaxation_time_1e18_per_ohm_m_s": {"300 K": [0.06, 0.59, 5.4, 28], "600 K": [0.05, 0.49, 4.2, 24], "900 K": [0.034, 0.34, 3.1, 21]}, "conductivity_over_relaxation_time_by_axis_1e18_per_ohm_m_s": {"a": {"300 K": [0.05, 0.49, 4.4, 17], "600 K": [0.04, 0.39, 3.2, 15], "900 K": [0.025, 0.24, 2.1, 12]}, "c": {"300 K": [0.08, 0.8, 7.5, 48], "600 K": [0.071, 0.7, 6.3, 44], "900 K": [0.053, 0.52, 4.9, 38]}}, "fermi_level_above_the_conduction_band_bottom_eV": {"300 K": [-0.05, 0.02, 0.15, 0.31], "600 K": [-0.17, -0.05, 0.1, 0.28], "900 K": [-0.35, -0.17, 0.02, 0.23]}, "conductivity_mass_in_electron_masses": {"300 K": [0.47, 0.47, 0.52, 1.0], "600 K": [0.56, 0.57, 0.67, 1.2], "900 K": [0.83, 0.84, 0.92, 1.4]}, "seebeck_mass_in_electron_masses": {"300 K": [0.47, 0.48, 0.58, 2.7], "600 K": [0.65, 0.68, 0.92, 2.2], "900 K": [1.1, 1.1, 1.3, 2.0]}, "highest_power_factor_over_relaxation_time_1e10_W_per_m_K2_s": {"300 K": 16, "600 K": 34, "900 K": 46}, "doping_at_that_power_factor_per_cm3": {"300 K": 1e+21, "600 K": 1e+21, "900 K": 1e+21}, "seebeck_coefficient_at_that_power_factor_microvolt_per_K": {"300 K": -77, "600 K": -119, "900 K": -148}, "with_a_coefficient_of_at_least_100_microvolt_per_K": {"highest_power_factor_over_relaxation_time_1e10_W_per_m_K2_s": {"300 K": 2.9}, "doping_at_that_power_factor_per_cm3": {"300 K": 3e+19}, "seebeck_coefficient_at_that_power_factor_microvolt_per_K": {"300 K": -129}}, "gap_of_these_bands_eV": 6.02}, "ground_state": {"method": "r²SCAN", "program": "dft", "energy_above_hull_meV_per_atom": 7, "magnetic_order": "none"}, "notes_on_the_results": {"notes": ["The bands are r²SCAN's, corrected by a fit to HSE06's own levels at 36 k-points. Near the edges the fit misses a point that is left out of it by about 4 meV, on average.", "The bands have a gap of 6.02 eV, against a gap of 4.93 eV in r²SCAN with spin–orbit coupling.", "Within 0.3 eV of their bottom, the conduction bands have minima at Γ (one valley), at a point near k = (0.17, 0, 1.02) (2 valleys, 0.25 eV higher) and at the zone-boundary point k = (0, 0, 1.5) (one valley, 0.30 eV higher). Here k is in the reciprocal axes of the conventional cell. Valleys with a barrier of under 15 meV between them count as one.", "The highest power factor is sought among the dopings of 10¹⁷ to 10²¹ per cm³ that give the coefficient the carriers' own sign, and leave the Fermi level within 0.5 eV of the gap. At 300, 600 and 900 K it is still rising at one of those limits. At 300 K its coefficient is under 100 μV/K in size, so the carriers' own conduction of heat would leave a poor thermoelectric.", "The remaining notes are on the crystal's structure and ground state.", "The crystal lies 7 meV per atom above another structure of this formula, one from our own calculations in space group C2/c."]}, "run_times": {"this_property": ["r²SCAN+SOC single point with band energies, 7 runs (22 atoms, 32 k-points): from 8 s (bands at 6 k-points) to 43 s (bands at 52 k-points) on 16 vCPUs (AMD EPYC), summing to 2.8 min.", "Gaussian-process model of a hybrid's correction to the bands, 3 runs: 1 to 3 s each on 4 vCPUs (Intel Xeon), summing to 5 s.", "HSE06+SOC single point with band energies, 4 runs (22 atoms, 3×3×3 k-mesh, light settings): from 82 s (bands at 6 k-points) to 2.9 min (bands at 9 k-points) on 32 vCPUs, summing to 9.3 min.", "BoltzTraP2, band interpolation and Boltzmann transport (22 atoms, 24 bands, 122 irreducible k-points): 6 s on 4 vCPUs (Intel Xeon).", "BoltzTraP2, band interpolation and search for valleys (22 atoms, 24 bands, 122 irreducible k-points): 2 s on 4 vCPUs (Intel Xeon).", "Together these used 5.7 vCPU-hours."]}}